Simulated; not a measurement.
{"formula": "La2TeO6", "space_group": "P321", "property": "lattice thermal conductivity", "of": {"temperature_K": 300}, "method": {"name": "harmonic phonons by finite displacements in r²SCAN", "program": "Our DFT code for the forces and phonopy 4.13 for the interpolation, with our own scripts for the force constants and sums", "known_error": "In our tests of r²SCAN, 11 of 136 crystals with a measured structure had an imaginary mode, and in 7 crystals whose lowest mode was at 20i to 73i cm⁻¹, VASP's lay within 9 cm⁻¹ of it."}, "notes": ["The values leave out spin–orbit coupling.", "The remaining notes are on the crystal's structure and ground state.", "The gap in r²SCAN is typically 20 to 30% too narrow, by our tests."], "structure": {"cell": {"a": 9.367, "c": 5.521}, "sites": [["La", "3e", 0.395, 0, 0], ["La", "3f", 0.7312, 0, 0.5], ["Te", "1a", 0, 0, 0], ["Te", "2d", "1/3", "2/3", 0.5144], ["O", "6g", 0.0608, 0.1883, 0.2065], ["O", "6g", 0.1409, 0.591, 0.3116], ["O", "6g", 0.2366, 0.473, 0.721]], "relaxed_in": "r²SCAN", "starting_structure": "a guess, made by putting other elements into another crystal's structure, and relaxing or resizing it with learned potentials"}, "values": {"conductivity_W_per_m_K": null}, "ground_state": {"method": "r²SCAN", "program": "our DFT code", "energy_above_hull_meV_per_atom": 29, "magnetic_order": "none"}, "notes_on_the_results": {"notes": ["No conductivity was calculated, since the Boltzmann equation needs every phonon to be real.", "There are imaginary modes at 1 of the 4 wavevectors that were calculated. The lowest calculated mode is 38i cm⁻¹ at M. It has 45% of its kinetic energy on O, 37% on La and 18% on Te. O moves furthest. So the crystal would distort at 0 K, unless zero-point motion prevents it. Heat can make such a structure stable, which harmonic phonons can't show. The interpolation between the waves goes down to 52i cm⁻¹, which may be its own error.", "The remaining notes are on the crystal's structure and ground state.", "The crystal lies 29 meV per atom above another structure of this formula, one from the Materials Project in space group P2_12_12_1."]}, "run_times": {"this_property": ["Our DFT code, r²SCAN single point (27 atoms, 48 k-points): 40 s on 4 vCPUs (Intel Xeon).", "Our DFT code, r²SCAN single point, 127 runs: from 10 s (27 atoms, 48 k-points) to 82 s (54 atoms, 24 k-points) on 16 vCPUs, summing to 84 min.", "Our DFT code, r²SCAN DFPT permittivity and Born charges with their ground state (27 atoms, 36 k-points, further k-points of its own for the field's response): 33 s on 16 vCPUs (Intel Xeon).", "phonopy, phonon spectrum and thermal properties from given force constants (27 atoms): 9 s on 4 vCPUs (AMD EPYC).", "phonopy, phonon density of states from given force constants (27 atoms): 3 s on 4 vCPUs (AMD EPYC).", "Together these used 22 vCPU-hours."]}}